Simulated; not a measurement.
{"material": "amorphous Hf₅₀Al₃₉Si₁₁ oxynitride with 13% N", "nominal_atomic_percent": {"Al": 14.47, "Hf": 18.55, "N": 8.18, "O": 54.72, "Si": 4.08}, "how_its_cells_were_made": "The learned potential PET-MAD-S 1.6 cooled 6 melts of about 97 atoms (starting temperature 3900 to 4400 K) at 87 to 97 K/ps, with its pressure corrected to DFT's, to 45% of their starting temperature, and then to 300 K in a few ps. VASP, in r²SCAN+rVV10 without spin, then relaxed each glass's atoms and volume at 0 K. Springs kept the hot anions from pairing. So fast a quench leaves more disorder than a real glass has, and the composition may really crystallise or unmix.", "cell": "Number 6 of 6. One cell's values scatter about the glass's.", "atoms_in_the_cell": {"Al": 14, "Hf": 18, "N": 8, "O": 53, "Si": 4}, "structure": {"method": "A learned potential's quench, last relaxed in r²SCAN+rVV10 by our DFT code.", "cubic_cell_side_angstrom": 10.53, "positions_angstrom": {"Al": [[9.72, 7.28, 5.31], [4.51, 1.85, 1.96], [7.0, 7.49, 7.47], [2.25, 6.22, 6.47], [6.72, 1.42, 0.58], [4.06, 1.6, 9.26], [7.86, 10.15, 5.45], [6.04, 8.81, 10.24], [8.22, 10.22, 8.98], [0.88, 7.58, 8.06], [0.35, 10.52, 7.54], [3.2, 3.64, 5.28], [0.01, 4.25, 4.58], [6.39, 6.99, 2.63]], "Hf": [[6.21, 5.72, 0.04], [3.25, 5.04, 2.48], [8.86, 3.01, 10.12], [9.44, 5.4, 7.54], [3.65, 9.21, 2.03], [0.39, 8.84, 0.32], [3.05, 8.91, 9.37], [0.59, 5.75, 10.53], [9.0, 5.79, 2.33], [8.22, 9.28, 1.85], [2.7, 0.51, 4.69], [8.03, 2.09, 3.28], [10.3, 10.18, 4.06], [5.07, 7.99, 5.26], [1.08, 2.75, 2.14], [5.08, 0.81, 6.63], [6.23, 3.99, 8.13], [9.11, 2.19, 6.79]], "N": [[1.04, 9.29, 8.7], [8.06, 10.48, 3.49], [5.28, 6.97, 6.95], [0.46, 6.62, 6.55], [3.77, 1.95, 5.59], [0.11, 1.74, 8.15], [9.94, 3.9, 6.21], [2.75, 7.14, 8.03]], "O": [[8.28, 3.59, 8.13], [8.4, 1.99, 1.27], [2.94, 7.19, 5.11], [7.09, 5.45, 1.91], [6.19, 1.97, 2.33], [1.82, 7.34, 10.45], [8.07, 7.58, 2.98], [9.25, 9.03, 5.36], [2.95, 4.69, 6.58], [3.92, 0.46, 2.83], [2.14, 9.76, 0.66], [4.48, 9.42, 0.27], [1.19, 1.2, 3.39], [9.04, 10.45, 7.42], [7.21, 3.77, 4.06], [2.6, 2.49, 9.32], [8.36, 6.77, 6.5], [4.91, 1.63, 0.24], [1.47, 4.73, 1.51], [2.58, 7.02, 2.61], [9.39, 1.39, 4.94], [10.11, 7.08, 1.24], [0.41, 7.93, 4.11], [6.67, 8.94, 5.97], [7.67, 1.32, 9.48], [7.25, 6.01, 8.7], [2.3, 9.29, 3.61], [5.15, 8.24, 3.06], [9.12, 9.52, 10.33], [6.79, 10.17, 0.72], [1.77, 4.03, 4.13], [4.61, 5.65, 1.3], [9.34, 4.72, 0.58], [4.45, 4.33, 4.1], [4.73, 5.09, 8.97], [6.06, 6.25, 4.29], [10.16, 6.76, 9.03], [9.73, 5.78, 4.19], [6.03, 4.32, 6.23], [4.13, 9.82, 5.58], [5.22, 2.26, 8.11], [0.4, 2.35, 0.24], [0.44, 4.22, 9.07], [6.72, 7.63, 0.83], [3.96, 0.02, 8.38], [7.0, 1.12, 6.08], [1.09, 10.5, 5.86], [10.23, 9.66, 2.1], [9.88, 3.43, 3.06], [6.98, 8.94, 8.7], [6.84, 3.78, 10.23], [4.87, 7.49, 9.53], [3.17, 2.97, 2.04]], "Si": [[6.01, 4.65, 4.66], [1.96, 7.74, 3.92], [4.33, 6.55, 8.26], [1.03, 2.66, 9.2]]}}, "density": {"method": "The volume that VASP's r²SCAN+rVV10 gave after the learned potential's quench.", "known_error": "It was 4% from the measured density (root mean square) in 45 oxide glasses and dense films.", "g_per_cm3": 6.63}, "thermal_conductivity": {"method": "Calculated by the harmonic theory of Allen and Feldman, in r²SCAN+rVV10 without spin, by our plane-wave PAW DFT code. That relaxed the cell's atoms again at its volume, to 0.003 eV/Å, and found its force constants by perturbation theory, at 500 eV and Γ. They were interpolated to 4×4×4 wavevectors, with the long-ranged forces of the Born charges. A mode's diffusivity sums its couplings to the others by the heat flux, and we gave that sum's delta function a Gaussian's standard deviation of 1.4 meV, which is four spacings of the lower half of the modes. The modes have Bose–Einstein statistics, and the structure is frozen at every temperature. Anharmonicity, the long free paths of sound waves, any electrons' heat and a film's interfaces are left out.", "known_error": "It usually reads low, and it failed its check on films. For about 55 bulk oxide glasses at room temperature, it gave a median 0.8 of the measured value, and 0.65 to 1.1 for eight in ten. About a quarter of those were measured as diffusivities, which we multiplied by our own heat capacities. For 19 oxide and nitride films the median was 0.8 too, but that range was 0.5 to 1.6, and it predicted the changes between one laboratory's films no better than assuming none. In–Zn and In–Ga–Zn oxides read 0.45 to 0.75, and no oxide of Hf or Zr could be checked. Other temperatures are nearly unchecked, and the cold values can be much lower still, as Si₃N₄'s was at 100 K.", "at_300_k_w_per_m_k": 0.799, "along_x_y_and_z_at_300_k_w_per_m_k": [0.832, 0.763, 0.803], "by_temperature_w_per_m_k": {"100 K": 0.356, "150 K": 0.515, "200 K": 0.639, "250 K": 0.731, "300 K": 0.799, "400 K": 0.887, "500 K": 0.938, "600 K": 0.969}}, "dielectric_response": {"method": "Perturbation theory in r²SCAN+rVV10 by our DFT code, on a shifted 2×2×2 mesh, with the ions' part from the harmonic modes at Γ. One soft mode can dominate that part in a cell.", "known_error": "These weren't themselves checked against measurements. In 356 oxide cells both constants were a median 2% above those of a method in VASP, whose static constant erred by about 25% against measured oxides. That one was 1.6 to 1.8 times too high for five of nine films with much La or Zr, and only 0.4 to 0.6 of the four highest measured constants, those of Nb₂O₅, SrTa₂O₆, LaLuO₃ and a bismuth borate.", "electronic_dielectric_constant": 3.85, "static_dielectric_constant": 15.4, "mean_born_charges_e": {"Al": 2.89, "Hf": 4.75, "N": -2.57, "O": -2.25, "Si": 3.43}}, "run_times": ["r²SCAN+rVV10 relaxation, perturbation theory with a field and Allen–Feldman sums in our DFT code (97 atoms): 616 s on 16 vCPUs (AMD EPYC)."]}